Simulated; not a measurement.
{"formula": "LaIrPdSb2", "space_group": "P4/nmm", "property": "optical response and colour of a metal", "method": {"name": "r²SCAN", "program": "dft", "known_error": "In our tests on 21 metals, its reflectance near 633 nm missed the measured one by 4 percentage points in the median, but by 19 to 28 in copper, TiN and AuAl₂, and in an earlier test by 38 in VN."}, "notes": ["The spectrum is that of independent particles, without local fields or spin–orbit coupling. The free electrons' damping isn't calculated, but taken as 0.1 eV. The transitions between bands are smeared by 0.1 eV, and their lifetimes, which would smooth peaks and dips, are left out.", "A reflectance is a flat surface's at normal incidence, and the colour is that of its mirror reflection in daylight. They and ε are means over polarisations. The film is free-standing and has that mean ε, and the sunlight is AM1.5G. The sphere is far smaller than the wavelength, and a value for a range is a mean over photon energy.", "r²SCAN misplaces the f levels of La, so the transitions from or to them are unreliable.", "The lowest plasmon is taken as the first energy at which ε₁ rises through zero with an ε₂ under 2, or under 5 if that zero is sharp. The strongest peak of energy loss can lie far higher. Over 8 eV ε₁ often grazes zero, so the plasmon can be many eV wide, and another zero could have counted. Its energy hasn't been tested against measurement."], "values": {"unscreened_plasma_energy_of_free_electrons_eV": 4.34, "least_unscreened_plasma_energy_over_polarisations_eV": 2.92, "polarisation_of_plasmon_and_onset": "across c", "lowest_plasmon_eV": 14.95, "interband_onset_eV": null, "reflectance_percent": {"450 nm": 41, "550 nm": 39, "633 nm": 40, "650 nm": 40}, "permittivity_at_633_nm": {"ε1": 2.9, "ε2": 11}, "interband_ε2": {"0.5 eV": 47, "0.75 eV": 23, "1 eV": 18, "1.25 eV": 15, "1.5 eV": 13, "2 eV": 11, "3 eV": 12, "5 eV": 6.7}, "colour_CIELAB": {"L*": 69, "a*": 0, "b*": -1, "C*": 1}, "sunlight_absorbed_by_an_opaque_piece_percent": 49, "daylight_through_a_10_nm_film_percent": 37, "width_of_hyperbolic_range_eV": 0.0, "absorption_of_a_small_sphere_in_water_um2_per_um3": {"400 to 700 nm": 16, "700 to 1350 nm": 9.6}, "mean_interband_ε2_from_800_to_2500_nm": 21}, "structure": {"origin_choice": 2, "cell": {"a": 4.64, "c": 10.415}, "sites": [["La", "2c", 0.25, 0.25, 0.2478], ["Ir", "2c", 0.25, 0.25, 0.6159], ["Pd", "2a", 0.75, 0.25, 0], ["Sb", "2b", 0.75, 0.25, 0.5], ["Sb", "2c", 0.25, 0.25, 0.8657]], "relaxed_in": "r²SCAN", "starting_structure": "a guess, made by putting other elements into a known structure and scaling its cell"}, "ground_state": {"method": "r²SCAN", "program": "dft", "energy_above_hull_meV_per_atom": 0, "magnetic_order": "none"}, "notes_on_the_results": {"notes": ["The free electrons' plasma energy is 4.34 eV (4.9 across c and 2.9 along c). The plasmon is given for light polarised across c, where the crystal conducts best. That polarisation's ε₁ first rises through zero at 1.72 eV, but with an ε₂ of 9.9 that is too damped to count as a plasmon. The lowest zero that is sharp, or has little loss, is the plasmon at 14.95 eV.", "Up to 8 eV, the mean ε₂ of the transitions between bands has a local peak of 9.5 at 6.2 eV. For light polarised across c, the ε₂ of the transitions between bands is already over 1 at 0.3 eV, the lowest energy that is looked at, so no onset is given. A clear window, in which it stays under 1 just above the plasmon, is looked for only where the plasmon lies under 5 eV.", "At 633 nm, depending on the polarisation, it reflects 37% across c and 46% along c, a contrast of 9 points.", "The absorption of a small sphere of it in water has no strong, clear peak between 0.5 and 5 eV, but rises to 52 μm² per μm³ by 5 eV. The sphere's plasmon needs ε₁ near −3.5 and a small ε₂.", "From 1.60 eV to 1.71 eV, ε₁ is negative for one polarisation and positive for another, and that is the widest of several such stretches. But to count as hyperbolic it has to be larger in size than ε₂ in both, and no such range is 0.05 eV wide. Within that stretch it comes nearest at 1.68 eV, where ε is −0.61 + 10i across c and 0.64 + 15i along c."]}, "run_times": {"this_property": ["r²SCAN single point with independent-particle optics (10 atoms, 294 k-points, 147-point k-mesh for the optics, 186 bands, k·p interpolation between the k-points): 90 s on 4 vCPUs (AMD EPYC)."]}}